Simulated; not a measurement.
{"material": "Pd₂Si on InAs(110)", "family": "semiconductors under one contact", "design": {"semiconductor": "InAs", "face": "(110)", "contact": "Pd2Si"}, "name": "Pd₂Si on InAs(110)", "semiconductor": "InAs", "semiconductor_face": "(110)", "contact": "Pd2Si", "contact_structure": "Fe₂P type", "contact_space_group": "P-62m", "spin": "none, so any magnetic order is left out", "terminating_element": null, "segregated_element": null, "method": "Periodic cells of alternating semiconductor and contact, each with two interfaces and its own orientation of the contact, which takes the strain. The learned potential PET-MAD chose each cell's endings and arrangement. Our DFT code then relaxed all but the semiconductor's middle in r²SCAN (PAW, 480 eV). A barrier joins r²SCAN's Fermi level to the bulk's HSE06 band edges through the electrostatic potential in that middle, with spin–orbit coupling in the valence edge. It and the interface energy are means of the cell's two interfaces. The interface energy is against the bulk semiconductor and the strained contact, whose strain energy is the learned potential's, at the chemical potentials given, which are in the middle of any range that is left free, and against the pure element for any added atoms. That with no reservoir has each cell at the potentials that favour it least, of those that the two crystals allow. A relaxation has settled once its forces are under 0.12 eV/Å and the next step promises under 0.03 eV, or once they are under 0.35 eV/Å and two steps have gained under 0.03 eV.", "check_against_measurements": {"summary": "The calculated electron barriers were compared with 84 published values, for cleanly laid metals and a few silicides on 16 semiconductors, and their difference between two semiconductors under one contact was 0.42 eV off (root mean square), or 0.38 eV without two partly finished cases. Diamond, SiC, GaN and ZnO were then set aside, as their barriers had been 0.6 to 1.2 eV off in separate checks of changing the contact, and on the other eleven it was 0.30 eV off, against 0.58 eV for predicting none, with barriers that were 0.16 eV too low on average, and nearly 0.4 eV on ZnS, ZnTe and CdTe. The difference between two contacts on one III–V crystal was worse than predicting none, and so was that between two nitrides or other such compounds on Si or Ge. On Ge, counting a later comparison, six of the seven contacts that were calculated under 0.35 eV measure 0.49 to 0.60. The ordered alloys, InAs, GaSb, AlSb, AlP, BP, BAs, BeTe, CdSe, the polar faces of CdS, compound contacts on any of these but Si and Ge, hole barriers, interface energies and the effect of changing the face are unchecked.", "properties": {"electron barrier": {"bar": "missed, with an error in a change of 0.42 eV, against a bar of 0.40 and 1.50 for predicting no change, once two partly finished cases are counted", "least_change_taken_as_resolved": "0.45 eV"}}, "failed": {"a barrier's change between two contacts on one III–V crystal": "an error in a change of 0.22 eV, against a bar of 0.40 and 0.17 for predicting no change", "a barrier's change between two nitrides or other such compounds on Si or Ge": "an error in a change of 0.36 eV, against a bar of 0.40 and 0.26 for predicting no change"}}, "notes": ["arsenic's chemical potential is against its layers as r²SCAN relaxed them, which lie much further apart than in grey arsenic", "every interface is clean and at 0 K; the search lets the outer 3 to 4 Å of each crystal mix, which for a reactive metal can take up most or all of the contact, as that may be only 11 Å thick", "the search is short and can miss the lowest arrangement, and the barriers have no image lowering or band bending", "the k-mesh is shifted to leave out the zone's centre, so states at a band's very edge aren't sampled; a negative barrier means that the Fermi level lies in the band, and its size is rough", "VASP supplied the band edges' small steps from the k-mesh to the true extrema, and the spin–orbit shift"], "caution": "Some of these results are doubtful; see the notes after them.", "electron_barrier_eV": -0.45, "hole_barrier_eV": 0.7, "hse06_band_gap_eV": 0.25, "interface_energy_J_per_m2": 0.72, "interface_energy_with_no_reservoir_J_per_m2": 1.27, "values_are": "means over the cells", "cells_without_a_result": 0, "barrier_standard_error_eV": 0.07, "barrier_standard_error_is": "from the 0.14 eV by which such a contact's cells usually scatter", "chemical_potentials_against_the_elements_eV": {"In": -0.39, "As": -0.39, "Pd": -0.52, "Si": -1.04}, "cells": [{"contact_face": "(11-20)", "contact_strains_percent": [6.8, -5.6], "area_angstrom2": 79.1, "formula": "As36In36Pd49Si18", "electron_barrier_eV": -0.5, "hole_barrier_eV": 0.75, "interface_energy_J_per_m2": 0.59, "rough_electron_barriers_at_the_semiconductors_upper_and_lower_faces_from_the_field_in_its_middle_eV": [-0.61, -0.4], "k_mesh": [4, 4, 1], "largest_force_eV_per_angstrom": 0.065, "relaxation_settled": true, "thickest_mixed_layer_angstrom": 0.6, "contact_atoms": 67, "contact_atoms_over_3.6_angstrom_from_the_semiconductors": 42, "structure_from_the_learned_potential": {"lattice_angstrom": [[4.319, 6.108, 0.0], [-8.638, 6.108, 0.0], [-1.947, 3.496, 37.746]], "species": ["Pd", "Pd", "Pd", "Pd", "Si", "Si", "Si", "Si", "Si", "Si", "Pd", "Pd", "Pd", "Pd", "Pd", "Pd", "Pd", "Pd", "Pd", "Pd", "Pd", "Pd", "In", "As", "In", "As", "As", "In", "As", "As", "In", "In", "As", "In", "As", "As", "In", "In", "In", "As", "In", "As", "In", "As", "In", "As", "In", "As", "In", "As", "In", "As", "In", "As", "In", "As", "In", "As", "In", "As", "In", "As", "In", "As", "In", "As", "In", "As", "In", "As", "In", "As", "In", "As", "In", "As", "In", "In", "As", "In", "As", "As", "As", "In", "In", "As", "As", "In", "Pd", "In", "In", "As", "In", "As", "As", "Pd", "Pd", "Pd", "Pd", "Pd", "Pd", "Pd", "Pd", "Pd", "Pd", "Pd", "Pd", "Si", "Si", "Si", "Si", "Si", "Si", "Pd", "Pd", "Pd", "Pd", "Pd", "Pd", "Pd", "Pd", "Pd", "Pd", "Pd", "Pd", "Si", "Si", "Si", "Si", "Si", "Si", "Pd", "Pd", "Pd", "Pd", "Pd", "Pd", "Pd", "Pd"], "cartesian_positions_angstrom": [[1.849, 7.319, -16.492], [-0.448, 4.034, -16.463], [-6.776, 8.619, -16.454], [-4.575, 11.783, -16.448], [1.83, 4.878, -15.668], [-2.798, 10.459, -15.575], [-4.93, 7.419, -15.549], [-2.219, 5.33, -15.538], [0.064, 8.561, -15.51], [-0.312, 1.83, -15.432], [-2.474, 7.948, -15.066], [-4.614, 4.89, -14.941], [-0.057, 6.212, -14.852], [-4.947, 9.723, -14.625], [-7.061, 6.585, -14.49], [-2.137, 3.14, -14.326], [2.783, 6.35, -13.93], [0.818, 3.518, -13.904], [-2.584, 10.133, -13.221], [-2.256, 5.753, -13.182], [-4.653, 7.39, -13.142], [-0.292, 8.416, -13.104], [0.328, 5.652, -12.192], [-6.759, 8.187, -12.173], [-4.593, 4.902, -12.149], [-2.341, 1.816, -12.131], [-2.517, 7.946, -12.073], [-8.385, 6.007, -11.981], [0.013, 4.643, -9.756], [-4.308, 10.759, -9.719], [2.175, 3.119, -9.724], [-2.084, 3.032, -9.716], [-4.322, 4.444, -9.597], [-2.228, 9.126, -9.602], [-6.473, 7.662, -7.598], [2.183, 7.625, -7.565], [0.019, 6.113, -7.55], [-4.357, 6.107, -7.53], [-8.618, 6.128, -7.523], [-2.18, 7.565, -7.516], [-2.16, 9.162, -5.399], [-4.319, 4.581, -5.399], [-6.478, 9.162, -5.399], [-4.319, 10.689, -5.399], [-2.16, 3.054, -5.399], [0.0, 4.581, -5.399], [-4.319, 6.108, -3.239], [-2.16, 7.635, -3.239], [-8.638, 6.108, -3.239], [-6.478, 7.635, -3.239], [0.0, 6.108, -3.239], [-2.16, 1.527, -3.239], [-2.16, 9.162, -1.08], [-4.319, 4.581, -1.08], [-6.478, 9.162, -1.08], [-4.319, 10.689, -1.08], [-2.16, 3.054, -1.08], [0.0, 4.581, -1.08], [-4.319, 6.108, 1.08], [-2.16, 7.635, 1.08], [-8.638, 6.108, 1.08], [-6.478, 7.635, 1.08], [0.0, 6.108, 1.08], [-2.16, 1.527, 1.08], [-2.16, 9.162, 3.239], [-4.319, 4.581, 3.239], [-6.478, 9.162, 3.239], [-4.319, 10.689, 3.239], [-2.16, 3.054, 3.239], [0.0, 4.581, 3.239], [-4.319, 6.108, 5.399], [-2.16, 7.635, 5.399], [-8.638, 6.108, 5.399], [-6.478, 7.635, 5.399], [0.0, 6.108, 5.399], [-2.16, 1.527, 5.399], [2.129, 3.141, 7.456], [-2.111, 3.092, 7.514], [-4.344, 4.484, 7.524], [-2.205, 9.118, 7.557], [-4.316, 10.677, 7.572], [0.003, 4.666, 7.637], [-6.45, 7.627, 9.575], [-4.392, 5.921, 9.683], [-8.606, 6.1, 9.686], [-2.287, 7.529, 9.7], [-2.039, 1.63, 9.712], [0.057, 6.285, 9.754], [-6.252, 5.652, 11.757], [-6.559, 8.469, 12.028], [-1.718, 2.662, 12.128], [-4.19, 4.408, 12.14], [-2.626, 8.089, 12.24], [-4.407, 11.414, 12.351], [0.33, 5.768, 12.44], [-2.086, 5.33, 13.128], [-0.012, 8.22, 13.155], [0.347, 3.549, 13.671], [2.475, 6.48, 13.712], [-4.889, 7.245, 13.895], [-2.834, 10.264, 13.993], [-7.708, 6.908, 14.003], [-5.55, 9.924, 14.023], [-4.443, 4.593, 14.646], [-2.174, 2.974, 14.863], [-2.298, 7.63, 14.856], [-0.026, 6.043, 14.928], [-2.266, 5.306, 15.643], [-0.1, 8.405, 15.645], [-6.22, 5.89, 15.596], [-4.118, 8.887, 15.634], [-0.426, 1.722, 15.682], [1.752, 4.783, 15.723], [-6.632, 8.414, 16.275], [-4.473, 11.456, 16.298], [-1.853, 9.674, 16.802], [-4.023, 6.521, 16.848], [1.621, 7.158, 16.944], [-0.54, 4.105, 16.942], [-3.372, 3.796, 17.32], [-1.201, 6.889, 17.351], [-6.546, 6.075, 17.973], [-4.381, 9.103, 17.977], [-0.175, 1.546, 18.048], [2.0, 4.611, 18.072], [-4.408, 11.431, 18.887], [-6.6, 8.39, 18.856], [-1.943, 2.814, 18.939], [0.214, 5.87, 18.936], [-4.761, 4.843, 18.902], [-2.635, 7.839, 18.932], [-0.12, 8.389, 19.597], [-2.248, 5.305, 19.511], [2.457, 6.58, 20.11], [0.306, 3.498, 20.094], [-2.61, 10.145, 19.988], [-4.856, 7.165, 20.029], [-7.638, 6.843, 20.568], [-5.485, 9.902, 20.564]]}, "structure_relaxed_in_r2scan": {"lattice_angstrom": [[4.319, 6.108, 0.0], [-8.638, 6.108, 0.0], [-1.95, 3.506, 37.752]], "species": ["Pd", "Pd", "Pd", "Pd", "Si", "Si", "Si", "Si", "Si", "Si", "Pd", "Pd", "Pd", "Pd", "Pd", "Pd", "Pd", "Pd", "Pd", "Pd", "Pd", "Pd", "In", "As", "In", "As", "As", "In", "As", "As", "In", "In", "As", "In", "As", "As", "In", "In", "In", "As", "In", "As", "In", "As", "In", "As", "In", "As", "In", "As", "In", "As", "In", "As", "In", "As", "In", "As", "In", "As", "In", "As", "In", "As", "In", "As", "In", "As", "In", "As", "In", "As", "In", "As", "In", "As", "In", "In", "As", "In", "As", "As", "As", "In", "In", "As", "As", "In", "Pd", "In", "In", "As", "In", "As", "As", "Pd", "Pd", "Pd", "Pd", "Pd", "Pd", "Pd", "Pd", "Pd", "Pd", "Pd", "Pd", "Si", "Si", "Si", "Si", "Si", "Si", "Pd", "Pd", "Pd", "Pd", "Pd", "Pd", "Pd", "Pd", "Pd", "Pd", "Pd", "Pd", "Si", "Si", "Si", "Si", "Si", "Si", "Pd", "Pd", "Pd", "Pd", "Pd", "Pd", "Pd", "Pd"], "cartesian_positions_angstrom": [[1.813, 7.316, -16.507], [-0.434, 4.042, -16.473], [-6.756, 8.624, -16.477], [-4.587, 11.772, -16.479], [1.828, 4.882, -15.695], [-2.786, 10.469, -15.617], [-4.91, 7.434, -15.56], [-2.224, 5.32, -15.538], [0.047, 8.572, -15.478], [-0.31, 1.813, -15.494], [-2.476, 7.949, -15.046], [-4.604, 4.893, -14.947], [-0.082, 6.22, -14.864], [-4.925, 9.736, -14.635], [-7.057, 6.587, -14.551], [-2.123, 3.14, -14.356], [2.749, 6.355, -13.94], [0.838, 3.488, -13.933], [-2.56, 10.139, -13.254], [-2.253, 5.749, -13.177], [-4.678, 7.396, -13.154], [-0.277, 8.4, -13.072], [0.35, 5.596, -12.216], [-6.789, 8.201, -12.136], [-4.583, 4.911, -12.163], [-2.321, 1.806, -12.118], [-2.547, 7.953, -12.082], [-8.363, 5.982, -12.035], [0.014, 4.662, -9.73], [-4.319, 10.768, -9.719], [2.166, 3.111, -9.72], [-2.068, 3.032, -9.746], [-4.334, 4.422, -9.603], [-2.248, 9.124, -9.624], [-6.475, 7.659, -7.575], [2.184, 7.642, -7.556], [0.019, 6.129, -7.556], [-4.359, 6.094, -7.561], [-8.626, 6.123, -7.541], [-2.19, 7.575, -7.51], [-2.16, 9.162, -5.399], [-4.319, 4.581, -5.399], [-6.478, 9.162, -5.399], [-4.319, 10.689, -5.399], [-2.16, 3.054, -5.399], [0.0, 4.581, -5.399], [-4.319, 6.108, -3.239], [-2.16, 7.635, -3.239], [-8.638, 6.108, -3.239], [-6.478, 7.635, -3.239], [0.0, 6.108, -3.239], [-2.16, 1.527, -3.239], [-2.16, 9.162, -1.08], [-4.319, 4.581, -1.08], [-6.478, 9.162, -1.08], [-4.319, 10.689, -1.08], [-2.16, 3.054, -1.08], [0.0, 4.581, -1.08], [-4.319, 6.108, 1.08], [-2.16, 7.635, 1.08], [-8.638, 6.108, 1.08], [-6.478, 7.635, 1.08], [0.0, 6.108, 1.08], [-2.16, 1.527, 1.08], [-2.16, 9.162, 3.239], [-4.319, 4.581, 3.239], [-6.478, 9.162, 3.239], [-4.319, 10.689, 3.239], [-2.16, 3.054, 3.239], [0.0, 4.581, 3.239], [-4.319, 6.108, 5.399], [-2.16, 7.635, 5.399], [-8.638, 6.108, 5.399], [-6.478, 7.635, 5.399], [0.0, 6.108, 5.399], [-2.16, 1.527, 5.399], [2.125, 3.136, 7.478], [-2.107, 3.1, 7.529], [-4.348, 4.494, 7.512], [-2.204, 9.108, 7.582], [-4.314, 10.674, 7.552], [0.006, 4.683, 7.63], [-6.46, 7.631, 9.57], [-4.4, 5.928, 9.699], [-8.608, 6.08, 9.696], [-2.285, 7.536, 9.714], [-2.029, 1.636, 9.698], [0.068, 6.289, 9.792], [-6.158, 5.58, 11.802], [-6.571, 8.429, 12.047], [-1.723, 2.694, 12.118], [-4.087, 4.315, 12.044], [-2.594, 8.111, 12.266], [-4.369, 11.442, 12.339], [0.319, 5.73, 12.431], [-2.092, 5.345, 13.116], [0.006, 8.187, 13.167], [0.342, 3.513, 13.685], [2.518, 6.509, 13.726], [-4.886, 7.263, 13.915], [-2.848, 10.288, 14.015], [-7.693, 6.913, 14.05], [-5.559, 9.943, 14.026], [-4.431, 4.586, 14.592], [-2.172, 2.976, 14.864], [-2.29, 7.645, 14.856], [-0.021, 6.036, 14.918], [-2.265, 5.312, 15.626], [-0.097, 8.403, 15.642], [-6.182, 5.874, 15.614], [-4.117, 8.889, 15.629], [-0.44, 1.739, 15.707], [1.731, 4.791, 15.746], [-6.63, 8.437, 16.267], [-4.5, 11.469, 16.298], [-1.855, 9.705, 16.758], [-4.028, 6.518, 16.812], [1.609, 7.157, 16.946], [-0.55, 4.129, 16.949], [-3.38, 3.804, 17.31], [-1.209, 6.905, 17.349], [-6.547, 6.092, 17.976], [-4.384, 9.1, 17.966], [-0.178, 1.561, 18.057], [1.995, 4.617, 18.091], [-4.405, 11.432, 18.871], [-6.6, 8.398, 18.87], [-1.957, 2.815, 18.924], [0.207, 5.872, 18.93], [-4.766, 4.844, 18.887], [-2.65, 7.828, 18.928], [-0.128, 8.392, 19.592], [-2.253, 5.307, 19.516], [2.494, 6.577, 20.123], [0.293, 3.505, 20.078], [-2.605, 10.121, 19.927], [-4.84, 7.17, 20.009], [-7.618, 6.84, 20.574], [-5.475, 9.899, 20.572]]}}, {"contact_face": "(10-11)", "contact_strains_percent": [-2.0, -5.6], "area_angstrom2": 79.1, "formula": "As36In36Pd47Si18", "electron_barrier_eV": -0.5, "hole_barrier_eV": 0.75, "interface_energy_J_per_m2": 0.74, "k_mesh": [4, 2, 1], "largest_force_eV_per_angstrom": 0.082, "relaxation_settled": true, "thickest_mixed_layer_angstrom": 0.0, "contact_atoms": 65, "contact_atoms_over_3.6_angstrom_from_the_semiconductors": 37, "structure_from_the_learned_potential": {"lattice_angstrom": [[0.0, 6.108, 0.0], [-12.957, 0.0, 0.0], [1.384, -0.125, 37.295]], "species": ["Si", "Si", "Pd", "Si", "Si", "Pd", "Si", "Si", "Pd", "Pd", "Pd", "Pd", "Pd", "Pd", "Pd", "Pd", "Pd", "Pd", "Pd", "As", "In", "In", "As", "In", "As", "In", "As", "As", "In", "As", "In", "As", "As", "In", "In", "In", "As", "In", "As", "In", "As", "In", "As", "In", "As", "In", "As", "In", "As", "In", "As", "In", "As", "In", "As", "In", "As", "In", "As", "In", "As", "In", "As", "In", "As", "In", "As", "In", "As", "In", "As", "In", "As", "As", "In", "As", "In", "In", "As", "In", "In", "As", "As", "As", "In", "In", "As", "As", "In", "In", "As", "Pd", "Pd", "Pd", "Pd", "Pd", "Pd", "Pd", "Pd", "Pd", "Pd", "Si", "Si", "Pd", "Si", "Si", "Pd", "Si", "Si", "Pd", "Pd", "Pd", "Pd", "Pd", "Pd", "Pd", "Pd", "Pd", "Pd", "Si", "Si", "Pd", "Pd", "Si", "Si", "Si", "Si", "Pd", "Pd", "Pd", "Pd", "Pd", "Pd", "Pd", "Pd", "Pd", "Pd"], "cartesian_positions_angstrom": [[-2.313, 5.198, -16.044], [-8.725, 2.278, -16.017], [-11.393, 1.558, -15.774], [-11.237, 5.246, -15.573], [-4.759, 2.09, -15.463], [-4.741, 4.632, -15.467], [-7.236, 5.253, -15.218], [-0.741, 2.19, -15.044], [-0.449, 5.947, -14.844], [-6.836, 3.005, -14.763], [-9.347, 4.126, -14.437], [-3.018, 0.768, -14.341], [-12.043, 3.623, -14.013], [-5.963, 0.426, -13.756], [-2.045, 3.891, -13.69], [-8.755, 1.53, -13.568], [-10.981, 6.101, -13.248], [-4.573, 2.844, -13.138], [-0.372, 1.635, -12.668], [-10.835, 2.258, -12.393], [-4.037, 5.354, -12.295], [-8.367, 5.365, -12.265], [-6.781, 2.218, -12.261], [-0.304, 5.142, -12.084], [-2.65, 1.952, -11.961], [-10.761, 3.052, -9.783], [-8.613, 4.616, -9.75], [-4.318, 4.66, -9.728], [-6.459, 3.112, -9.671], [-0.033, 4.459, -9.591], [-2.249, 3.035, -9.514], [-10.771, 1.539, -7.614], [-6.481, 1.526, -7.579], [-8.636, 0.013, -7.546], [-4.35, 6.109, -7.521], [-12.915, 0.012, -7.534], [-2.166, 1.439, -7.483], [-10.797, 3.054, -5.399], [0.0, 4.581, -5.399], [-6.478, 3.054, -5.399], [-8.638, 4.581, -5.399], [-2.16, 3.054, -5.399], [-4.319, 4.581, -5.399], [-8.638, 0.0, -3.239], [-10.797, 1.527, -3.239], [-4.319, 0.0, -3.239], [-6.478, 1.527, -3.239], [0.0, 0.0, -3.239], [-2.16, 1.527, -3.239], [-6.478, 3.054, -1.08], [-8.638, 4.581, -1.08], [-2.16, 3.054, -1.08], [-4.319, 4.581, -1.08], [-10.797, 3.054, -1.08], [0.0, 4.581, -1.08], [-4.319, 0.0, 1.08], [-6.478, 1.527, 1.08], [0.0, 0.0, 1.08], [-2.16, 1.527, 1.08], [-8.638, 0.0, 1.08], [-10.797, 1.527, 1.08], [-2.16, 3.054, 3.239], [-4.319, 4.581, 3.239], [-10.797, 3.054, 3.239], [0.0, 4.581, 3.239], [-6.478, 3.054, 3.239], [-8.638, 4.581, 3.239], [0.0, 0.0, 5.399], [-2.16, 1.527, 5.399], [-8.638, 0.0, 5.399], [-10.797, 1.527, 5.399], [-4.319, 0.0, 5.399], [-6.478, 1.527, 5.399], [-8.668, 4.532, 7.519], [-6.509, 3.064, 7.515], [-4.329, 4.519, 7.518], [-2.114, 3.097, 7.526], [-10.846, 3.05, 7.546], [-12.946, 4.638, 7.648], [-4.33, 0.02, 9.553], [-8.594, 6.088, 9.599], [-10.753, 1.52, 9.703], [-6.474, 1.55, 9.684], [-2.186, 1.526, 9.678], [-0.006, 0.033, 9.857], [-10.328, 2.643, 12.059], [-8.664, 4.96, 12.046], [-4.074, 5.172, 12.128], [-2.593, 2.016, 12.224], [-6.72, 2.123, 12.262], [-0.138, 5.215, 12.424], [-6.379, 5.624, 12.915], [-12.826, 2.896, 13.111], [-2.182, 4.293, 13.476], [-8.807, 0.804, 13.578], [-4.867, 3.379, 13.668], [-11.562, 0.445, 13.737], [-7.81, 3.647, 14.23], [-1.33, 0.754, 14.244], [-3.981, 5.983, 14.556], [-10.383, 2.814, 14.738], [-10.054, 5.135, 14.865], [-3.624, 2.081, 15.131], [-6.122, 1.422, 15.261], [-6.047, 5.025, 15.286], [-12.51, 2.012, 15.369], [-12.388, 4.518, 15.569], [-2.111, 5.185, 15.9], [-8.509, 2.014, 15.955], [-8.183, 5.81, 16.15], [-1.672, 2.902, 16.138], [-10.724, 0.744, 16.646], [-4.205, 3.947, 16.652], [-0.556, 0.453, 17.015], [-6.923, 3.472, 16.993], [-9.723, 3.777, 17.344], [-3.285, 0.863, 17.319], [-12.277, 2.797, 17.825], [-5.816, 5.94, 17.741], [-11.964, 5.096, 18.044], [-5.455, 2.088, 18.165], [-1.452, 4.46, 18.607], [-8.012, 1.417, 18.481], [-1.478, 2.036, 18.595], [-7.936, 5.082, 18.531], [-10.437, 2.049, 19.086], [-3.986, 5.147, 19.033], [-10.108, 5.844, 19.272], [-3.611, 2.873, 19.404], [-12.646, 0.728, 19.809], [-6.138, 3.93, 19.826], [-2.453, 0.419, 20.147], [-8.869, 3.512, 20.133], [-11.659, 3.814, 20.479], [-5.177, 0.833, 20.506], [-1.241, 2.78, 20.989], [-7.74, 6.008, 20.913]]}, "structure_relaxed_in_r2scan": {"lattice_angstrom": [[0.0, 6.108, 0.0], [-12.957, 0.0, 0.0], [1.356, -0.115, 37.269]], "species": ["Si", "Si", "Pd", "Si", "Si", "Pd", "Si", "Si", "Pd", "Pd", "Pd", "Pd", "Pd", "Pd", "Pd", "Pd", "Pd", "Pd", "Pd", "As", "In", "In", "As", "In", "As", "In", "As", "As", "In", "As", "In", "As", "As", "In", "In", "In", "As", "In", "As", "In", "As", "In", "As", "In", "As", "In", "As", "In", "As", "In", "As", "In", "As", "In", "As", "In", "As", "In", "As", "In", "As", "In", "As", "In", "As", "In", "As", "In", "As", "In", "As", "In", "As", "As", "In", "As", "In", "In", "As", "In", "In", "As", "As", "As", "In", "In", "As", "As", "In", "In", "As", "Pd", "Pd", "Pd", "Pd", "Pd", "Pd", "Pd", "Pd", "Pd", "Pd", "Si", "Si", "Pd", "Si", "Si", "Pd", "Si", "Si", "Pd", "Pd", "Pd", "Pd", "Pd", "Pd", "Pd", "Pd", "Pd", "Pd", "Si", "Si", "Pd", "Pd", "Si", "Si", "Si", "Si", "Pd", "Pd", "Pd", "Pd", "Pd", "Pd", "Pd", "Pd", "Pd", "Pd"], "cartesian_positions_angstrom": [[-2.295, 5.193, -16.058], [-8.721, 2.251, -16.024], [-11.384, 1.56, -15.774], [-11.23, 5.246, -15.569], [-4.742, 2.115, -15.512], [-4.728, 4.638, -15.491], [-7.211, 5.227, -15.234], [-0.736, 2.197, -15.066], [-0.44, 5.961, -14.829], [-6.836, 2.993, -14.805], [-9.339, 4.087, -14.404], [-3.018, 0.77, -14.39], [-12.056, 3.633, -14.024], [-5.955, 0.454, -13.825], [-2.043, 3.905, -13.722], [-8.714, 1.499, -13.557], [-10.975, 6.088, -13.253], [-4.538, 2.856, -13.198], [-0.357, 1.634, -12.672], [-10.819, 2.244, -12.383], [-4.04, 5.359, -12.334], [-8.45, 5.37, -12.225], [-6.743, 2.218, -12.265], [-0.313, 5.137, -12.084], [-2.641, 1.968, -11.968], [-10.781, 3.052, -9.817], [-8.622, 4.605, -9.706], [-4.339, 4.668, -9.739], [-6.474, 3.089, -9.697], [-0.057, 4.455, -9.571], [-2.27, 3.029, -9.536], [-10.79, 1.556, -7.609], [-6.482, 1.535, -7.562], [-8.648, 0.032, -7.547], [-4.36, 6.098, -7.544], [-12.929, 0.021, -7.55], [-2.183, 1.45, -7.473], [-10.797, 3.054, -5.399], [0.0, 4.581, -5.399], [-6.478, 3.054, -5.399], [-8.638, 4.581, -5.399], [-2.16, 3.054, -5.399], [-4.319, 4.581, -5.399], [-8.638, 0.0, -3.239], [-10.797, 1.527, -3.239], [-4.319, 0.0, -3.239], [-6.478, 1.527, -3.239], [0.0, 0.0, -3.239], [-2.16, 1.527, -3.239], [-6.478, 3.054, -1.08], [-8.638, 4.581, -1.08], [-2.16, 3.054, -1.08], [-4.319, 4.581, -1.08], [-10.797, 3.054, -1.08], [0.0, 4.581, -1.08], [-4.319, 0.0, 1.08], [-6.478, 1.527, 1.08], [0.0, 0.0, 1.08], [-2.16, 1.527, 1.08], [-8.638, 0.0, 1.08], [-10.797, 1.527, 1.08], [-2.16, 3.054, 3.239], [-4.319, 4.581, 3.239], [-10.797, 3.054, 3.239], [0.0, 4.581, 3.239], [-6.478, 3.054, 3.239], [-8.638, 4.581, 3.239], [0.0, 0.0, 5.399], [-2.16, 1.527, 5.399], [-8.638, 0.0, 5.399], [-10.797, 1.527, 5.399], [-4.319, 0.0, 5.399], [-6.478, 1.527, 5.399], [-8.641, 4.539, 7.508], [-6.483, 3.053, 7.54], [-4.324, 4.543, 7.518], [-2.113, 3.112, 7.534], [-10.817, 3.05, 7.558], [-12.924, 4.632, 7.627], [-4.351, -0.012, 9.623], [-8.562, 6.069, 9.632], [-10.722, 1.514, 9.682], [-6.468, 1.571, 9.71], [-2.179, 1.45, 9.594], [0.04, 0.003, 9.87], [-10.333, 2.602, 12.08], [-8.788, 5.024, 12.077], [-4.155, 5.085, 12.133], [-2.241, 2.054, 12.12], [-6.748, 2.135, 12.308], [-0.165, 5.217, 12.413], [-6.444, 5.621, 12.924], [-12.795, 2.956, 13.198], [-2.258, 4.248, 13.47], [-8.798, 0.854, 13.642], [-4.925, 3.404, 13.769], [-11.529, 0.439, 13.746], [-7.825, 3.659, 14.285], [-1.286, 0.697, 14.214], [-3.961, 6.004, 14.552], [-10.392, 2.829, 14.758], [-10.061, 5.134, 14.937], [-3.665, 2.08, 15.159], [-6.138, 1.405, 15.276], [-6.057, 5.059, 15.314], [-12.501, 1.994, 15.393], [-12.384, 4.527, 15.634], [-2.098, 5.166, 15.894], [-8.523, 2.015, 15.98], [-8.194, 5.815, 16.189], [-1.685, 2.876, 16.098], [-10.746, 0.74, 16.634], [-4.203, 3.973, 16.632], [-0.573, 0.472, 17.009], [-6.921, 3.484, 16.994], [-9.715, 3.75, 17.376], [-3.292, 0.843, 17.309], [-12.276, 2.792, 17.836], [-5.82, 5.935, 17.756], [-11.969, 5.1, 18.036], [-5.467, 2.08, 18.135], [-1.448, 4.468, 18.578], [-8.029, 1.435, 18.477], [-1.484, 2.054, 18.568], [-7.952, 5.095, 18.544], [-10.442, 2.055, 19.103], [-3.993, 5.141, 19.049], [-10.118, 5.852, 19.262], [-3.626, 2.869, 19.354], [-12.666, 0.703, 19.784], [-6.156, 3.91, 19.789], [-2.463, 0.438, 20.105], [-8.876, 3.531, 20.137], [-11.646, 3.811, 20.488], [-5.183, 0.824, 20.491], [-1.25, 2.796, 20.942], [-7.746, 5.988, 20.92]]}}, {"contact_face": "(10-11)", "contact_strains_percent": [-2.0, -5.6], "area_angstrom2": 79.1, "formula": "As36In36Pd58Si24", "electron_barrier_eV": -0.48, "hole_barrier_eV": 0.72, "interface_energy_J_per_m2": 0.78, "k_mesh": [4, 2, 1], "largest_force_eV_per_angstrom": 0.075, "relaxation_settled": true, "thickest_mixed_layer_angstrom": 0.0, "contact_atoms": 82, "contact_atoms_over_3.6_angstrom_from_the_semiconductors": 54, "structure_from_the_learned_potential": {"lattice_angstrom": [[0.0, 6.108, 0.0], [-12.957, 0.0, 0.0], [2.667, -3.054, 40.268]], "species": ["Si", "Si", "Pd", "Si", "Si", "Pd", "Si", "Si", "Pd", "Pd", "Pd", "Pd", "Pd", "Pd", "Pd", "Pd", "Pd", "Pd", "Pd", "As", "In", "In", "As", "As", "In", "In", "As", "In", "As", "As", "In", "As", "As", "In", "In", "In", "As", "In", "As", "In", "As", "In", "As", "In", "As", "In", "As", "In", "As", "In", "As", "In", "As", "In", "As", "In", "As", "In", "As", "In", "As", "In", "As", "In", "As", "In", "As", "In", "As", "In", "As", "In", "As", "In", "As", "As", "In", "In", "As", "In", "In", "As", "As", "As", "In", "In", "As", "As", "In", "In", "As", "Pd", "Pd", "Pd", "Pd", "Pd", "Pd", "Pd", "Pd", "Pd", "Si", "Si", "Si", "Si", "Pd", "Pd", "Si", "Si", "Pd", "Pd", "Pd", "Pd", "Pd", "Pd", "Pd", "Pd", "Pd", "Pd", "Si", "Si", "Si", "Si", "Pd", "Pd", "Si", "Si", "Pd", "Pd", "Pd", "Pd", "Pd", "Pd", "Pd", "Pd", "Pd", "Pd", "Si", "Si", "Si", "Si", "Pd", "Pd", "Si", "Si", "Pd", "Pd", "Pd", "Pd", "Pd", "Pd", "Pd", "Pd", "Pd", "Pd"], "cartesian_positions_angstrom": [[-8.591, 2.195, -16.043], [-2.066, 5.313, -15.962], [-5.932, 2.87, -15.723], [-6.071, 5.318, -15.524], [-12.573, 2.332, -15.411], [-12.575, 5.9, -15.453], [-10.066, 5.243, -15.05], [-3.604, 2.249, -14.97], [-10.467, 1.424, -14.818], [-3.936, 4.573, -14.769], [-7.921, 0.464, -14.383], [-1.373, 3.594, -14.197], [-5.243, 0.841, -13.958], [-11.452, 3.892, -13.793], [-2.288, 0.397, -13.643], [-8.78, 3.193, -13.605], [-6.38, 4.474, -13.246], [-12.69, 1.523, -13.074], [-4.057, 2.85, -12.582], [-6.714, 2.174, -12.495], [-0.259, 5.192, -12.25], [-9.021, 5.51, -12.156], [-10.416, 1.852, -12.188], [-1.781, 2.209, -12.028], [-4.12, 5.55, -12.005], [-6.527, 3.024, -9.853], [-8.636, 4.633, -9.698], [-10.753, 3.046, -9.745], [-12.904, 4.588, -9.7], [-4.308, 4.52, -9.62], [-2.085, 3.088, -9.491], [-6.496, 1.566, -7.627], [-10.782, 1.536, -7.583], [-12.906, 6.116, -7.533], [-8.631, 0.025, -7.521], [-4.384, 0.021, -7.513], [-2.163, 1.436, -7.501], [-10.797, 3.054, -5.399], [0.0, 4.581, -5.399], [-6.478, 3.054, -5.399], [-8.638, 4.581, -5.399], [-2.16, 3.054, -5.399], [-4.319, 4.581, -5.399], [-8.638, 0.0, -3.239], [-10.797, 1.527, -3.239], [-4.319, 0.0, -3.239], [-6.478, 1.527, -3.239], [0.0, 0.0, -3.239], [-2.16, 1.527, -3.239], [-6.478, 3.054, -1.08], [-8.638, 4.581, -1.08], [-2.16, 3.054, -1.08], [-4.319, 4.581, -1.08], [-10.797, 3.054, -1.08], [0.0, 4.581, -1.08], [-4.319, 0.0, 1.08], [-6.478, 1.527, 1.08], [0.0, 0.0, 1.08], [-2.16, 1.527, 1.08], [-8.638, 0.0, 1.08], [-10.797, 1.527, 1.08], [-2.16, 3.054, 3.239], [-4.319, 4.581, 3.239], [-10.797, 3.054, 3.239], [0.0, 4.581, 3.239], [-6.478, 3.054, 3.239], [-8.638, 4.581, 3.239], [0.0, 0.0, 5.399], [-2.16, 1.527, 5.399], [-8.638, 0.0, 5.399], [-10.797, 1.527, 5.399], [-4.319, 0.0, 5.399], [-6.478, 1.527, 5.399], [-2.174, 3.123, 7.466], [-12.934, 4.533, 7.532], [-4.344, 4.581, 7.536], [-6.494, 3.06, 7.54], [-10.764, 3.027, 7.569], [-8.63, 4.603, 7.652], [-4.277, 0.073, 9.598], [-0.209, 6.056, 9.633], [-10.857, 1.299, 9.631], [-2.182, 1.672, 9.645], [-6.421, 1.608, 9.766], [-8.536, 6.062, 9.888], [-11.221, 2.421, 11.913], [-3.746, 4.944, 11.945], [-1.146, 5.094, 12.031], [-5.545, 2.58, 12.098], [-2.065, 2.332, 12.216], [-8.334, 5.145, 12.445], [-8.933, 1.352, 13.031], [-0.048, 3.482, 13.528], [-6.459, 0.297, 13.53], [-3.72, 0.795, 13.595], [-10.047, 3.965, 13.722], [-0.959, 0.444, 14.049], [-7.283, 3.42, 14.045], [-4.732, 4.443, 14.366], [-11.343, 1.498, 14.506], [-11.713, 5.309, 14.743], [-5.131, 2.173, 14.924], [-9.185, 2.27, 15.259], [-2.698, 5.3, 15.249], [-2.682, 2.834, 15.246], [-9.38, 5.955, 15.511], [-6.629, 5.233, 15.687], [-0.214, 2.222, 15.792], [-0.554, 4.518, 16.095], [-7.059, 1.41, 16.104], [-10.965, 3.522, 16.537], [-4.515, 0.35, 16.518], [-8.184, 3.875, 16.828], [-1.755, 0.798, 16.864], [-11.937, 0.483, 17.217], [-5.44, 3.497, 17.146], [-9.406, 1.512, 17.748], [-2.912, 4.49, 17.667], [-9.734, 5.299, 17.953], [-3.27, 2.214, 17.941], [-7.254, 2.296, 18.443], [-0.776, 5.333, 18.45], [-7.298, 5.929, 18.492], [-0.77, 2.874, 18.459], [-11.249, 2.248, 18.976], [-4.754, 5.275, 18.925], [-11.584, 4.531, 19.215], [-5.119, 1.456, 19.182], [-9.051, 3.536, 19.718], [-2.582, 0.433, 19.68], [-6.289, 3.87, 20.019], [-12.77, 0.816, 20.042], [-10.014, 0.437, 20.386], [-3.523, 3.496, 20.32], [-7.492, 1.466, 20.824], [-0.995, 4.529, 20.835], [-7.831, 5.28, 21.136], [-1.34, 2.246, 21.09], [-5.34, 2.263, 21.572], [-11.805, 5.333, 21.627], [-5.342, 5.939, 21.586], [-11.819, 2.897, 21.632], [-9.332, 2.236, 22.102], [-2.84, 5.291, 22.076], [-9.665, 4.517, 22.434], [-3.187, 1.486, 22.308], [-7.142, 3.448, 22.849], [-0.653, 0.48, 22.846], [-4.385, 3.846, 23.128], [-10.856, 0.821, 23.209], [-8.099, 0.469, 23.512], [-1.608, 3.521, 23.501], [-5.531, 1.412, 23.994], [-12.041, 4.556, 24.029]]}, "structure_relaxed_in_r2scan": {"lattice_angstrom": [[0.0, 6.108, 0.0], [-12.957, 0.0, 0.0], [2.685, -3.072, 40.225]], "species": ["Si", "Si", "Pd", "Si", "Si", "Pd", "Si", "Si", "Pd", "Pd", "Pd", "Pd", "Pd", "Pd", "Pd", "Pd", "Pd", "Pd", "Pd", "As", "In", "In", "As", "As", "In", "In", "As", "In", "As", "As", "In", "As", "As", "In", "In", "In", "As", "In", "As", "In", "As", "In", "As", "In", "As", "In", "As", "In", "As", "In", "As", "In", "As", "In", "As", "In", "As", "In", "As", "In", "As", "In", "As", "In", "As", "In", "As", "In", "As", "In", "As", "In", "As", "In", "As", "As", "In", "In", "As", "In", "In", "As", "As", "As", "In", "In", "As", "As", "In", "In", "As", "Pd", "Pd", "Pd", "Pd", "Pd", "Pd", "Pd", "Pd", "Pd", "Si", "Si", "Si", "Si", "Pd", "Pd", "Si", "Si", "Pd", "Pd", "Pd", "Pd", "Pd", "Pd", "Pd", "Pd", "Pd", "Pd", "Si", "Si", "Si", "Si", "Pd", "Pd", "Si", "Si", "Pd", "Pd", "Pd", "Pd", "Pd", "Pd", "Pd", "Pd", "Pd", "Pd", "Si", "Si", "Si", "Si", "Pd", "Pd", "Si", "Si", "Pd", "Pd", "Pd", "Pd", "Pd", "Pd", "Pd", "Pd", "Pd", "Pd"], "cartesian_positions_angstrom": [[-8.609, 2.232, -16.075], [-2.088, 5.317, -15.985], [-5.941, 2.877, -15.725], [-6.084, 5.334, -15.521], [-12.578, 2.308, -15.442], [-12.567, 5.903, -15.504], [-10.074, 5.264, -15.028], [-3.622, 2.266, -15.014], [-10.459, 1.443, -14.84], [-3.952, 4.58, -14.767], [-7.893, 0.551, -14.388], [-1.392, 3.583, -14.234], [-5.216, 0.842, -13.964], [-11.496, 3.887, -13.856], [-2.277, 0.391, -13.673], [-8.854, 3.265, -13.58], [-6.415, 4.51, -13.257], [-12.698, 1.52, -13.113], [-4.034, 2.859, -12.613], [-6.706, 2.213, -12.491], [-0.249, 5.185, -12.286], [-8.962, 5.568, -12.133], [-10.418, 1.822, -12.149], [-1.764, 2.212, -12.037], [-4.096, 5.533, -12.018], [-6.543, 2.967, -9.868], [-8.605, 4.621, -9.675], [-10.722, 3.029, -9.766], [-12.893, 4.573, -9.709], [-4.335, 4.504, -9.623], [-2.09, 3.091, -9.519], [-6.496, 1.557, -7.594], [-10.777, 1.545, -7.569], [-12.904, 6.114, -7.562], [-8.633, 0.018, -7.532], [-4.38, 0.013, -7.532], [-2.162, 1.444, -7.501], [-10.797, 3.054, -5.399], [0.0, 4.581, -5.399], [-6.478, 3.054, -5.399], [-8.638, 4.581, -5.399], [-2.16, 3.054, -5.399], [-4.319, 4.581, -5.399], [-8.638, 0.0, -3.239], [-10.797, 1.527, -3.239], [-4.319, 0.0, -3.239], [-6.478, 1.527, -3.239], [0.0, 0.0, -3.239], [-2.16, 1.527, -3.239], [-6.478, 3.054, -1.08], [-8.638, 4.581, -1.08], [-2.16, 3.054, -1.08], [-4.319, 4.581, -1.08], [-10.797, 3.054, -1.08], [0.0, 4.581, -1.08], [-4.319, 0.0, 1.08], [-6.478, 1.527, 1.08], [0.0, 0.0, 1.08], [-2.16, 1.527, 1.08], [-8.638, 0.0, 1.08], [-10.797, 1.527, 1.08], [-2.16, 3.054, 3.239], [-4.319, 4.581, 3.239], [-10.797, 3.054, 3.239], [0.0, 4.581, 3.239], [-6.478, 3.054, 3.239], [-8.638, 4.581, 3.239], [0.0, 0.0, 5.399], [-2.16, 1.527, 5.399], [-8.638, 0.0, 5.399], [-10.797, 1.527, 5.399], [-4.319, 0.0, 5.399], [-6.478, 1.527, 5.399], [-2.165, 3.133, 7.483], [-12.924, 4.542, 7.525], [-4.337, 4.596, 7.53], [-6.482, 3.057, 7.557], [-10.76, 3.013, 7.597], [-8.626, 4.598, 7.63], [-4.281, 0.086, 9.62], [-0.216, 6.054, 9.656], [-10.849, 1.293, 9.65], [-2.177, 1.68, 9.641], [-6.436, 1.606, 9.755], [-8.523, 6.026, 9.913], [-11.26, 2.457, 11.92], [-3.813, 4.943, 11.942], [-1.202, 5.102, 12.031], [-5.542, 2.57, 12.115], [-2.047, 2.306, 12.256], [-8.331, 5.197, 12.478], [-8.937, 1.403, 13.036], [-0.063, 3.499, 13.573], [-6.441, 0.332, 13.582], [-3.733, 0.791, 13.615], [-10.069, 3.981, 13.742], [-0.965, 0.41, 14.105], [-7.306, 3.451, 14.047], [-4.757, 4.464, 14.459], [-11.348, 1.488, 14.49], [-11.703, 5.319, 14.842], [-5.126, 2.196, 14.921], [-9.198, 2.268, 15.267], [-2.694, 5.282, 15.281], [-2.653, 2.837, 15.23], [-9.359, 5.958, 15.521], [-6.642, 5.248, 15.748], [-0.204, 2.206, 15.803], [-0.551, 4.496, 16.151], [-7.046, 1.435, 16.101], [-10.952, 3.518, 16.523], [-4.503, 0.395, 16.519], [-8.192, 3.854, 16.827], [-1.747, 0.78, 16.88], [-11.953, 0.501, 17.242], [-5.456, 3.502, 17.172], [-9.409, 1.499, 17.744], [-2.93, 4.478, 17.665], [-9.744, 5.291, 17.923], [-3.249, 2.205, 17.964], [-7.254, 2.275, 18.437], [-0.78, 5.317, 18.467], [-7.283, 5.918, 18.462], [-0.786, 2.864, 18.494], [-11.238, 2.247, 18.993], [-4.742, 5.278, 18.949], [-11.586, 4.526, 19.198], [-5.114, 1.45, 19.178], [-9.036, 3.551, 19.664], [-2.571, 0.424, 19.662], [-6.282, 3.854, 19.996], [-12.767, 0.8, 20.042], [-10.024, 0.442, 20.386], [-3.535, 3.502, 20.33], [-7.496, 1.465, 20.795], [-0.994, 4.525, 20.845], [-7.831, 5.282, 21.082], [-1.346, 2.245, 21.06], [-5.345, 2.247, 21.556], [-11.802, 5.311, 21.6], [-5.351, 5.934, 21.573], [-11.807, 2.889, 21.614], [-9.326, 2.233, 22.091], [-2.847, 5.289, 22.066], [-9.646, 4.516, 22.392], [-3.183, 1.477, 22.286], [-7.123, 3.474, 22.782], [-0.638, 0.494, 22.811], [-4.38, 3.831, 23.098], [-10.853, 0.79, 23.171], [-8.099, 0.491, 23.484], [-1.623, 3.526, 23.49], [-5.532, 1.434, 23.976], [-12.035, 4.536, 23.985]]}}, {"contact_face": "(10-10)", "contact_strains_percent": [-1.3, -5.6], "area_angstrom2": 105.5, "formula": "As51In51Pd80Si35", "electron_barrier_eV": -0.32, "hole_barrier_eV": 0.57, "interface_energy_J_per_m2": 0.79, "rough_electron_barriers_at_the_semiconductors_upper_and_lower_faces_from_the_field_in_its_middle_eV": [-0.41, -0.23], "k_mesh": [4, 2, 1], "largest_force_eV_per_angstrom": 0.081, "relaxation_settled": true, "thickest_mixed_layer_angstrom": 0.0, "contact_atoms": 115, "contact_atoms_over_3.6_angstrom_from_the_semiconductors": 79, "structure_from_the_learned_potential": {"lattice_angstrom": [[0.0, 6.108, 0.0], [-17.276, 0.0, 0.0], [2.511, 0.967, 42.091]], "species": ["Pd", "Pd", "Pd", "Pd", "Pd", "Pd", "Pd", "Pd", "Pd", "Pd", "Pd", "Si", "Si", "Si", "Si", "Pd", "Pd", "Pd", "Pd", "Si", "Pd", "Pd", "Pd", "Pd", "Pd", "As", "As", "In", "In", "As", "In", "In", "In", "In", "In", "As", "As", "As", "As", "As", "As", "As", "As", "In", "In", "In", "In", "In", "As", "In", "As", "In", "As", "In", "As", "In", "As", "In", "As", "In", "As", "In", "As", "In", "As", "In", "As", "In", "As", "In", "As", "In", "As", "In", "As", "In", "As", "In", "As", "In", "As", "In", "As", "In", "As", "In", "As", "In", "As", "In", "As", "In", "As", "In", "As", "As", "As", "As", "As", "In", "In", "In", "In", "In", "In", "In", "In", "As", "As", "As", "As", "As", "As", "As", "As", "In", "In", "In", "In", "In", "In", "In", "In", "As", "As", "As", "As", "Pd", "Pd", "Pd", "Pd", "Pd", "Si", "Pd", "Pd", "Pd", "Si", "Si", "Pd", "Pd", "Si", "Si", "Pd", "Pd", "Pd", "Pd", "Pd", "Pd", "Pd", "Pd", "Pd", "Pd", "Si", "Si", "Si", "Si", "Si", "Pd", "Pd", "Pd", "Pd", "Pd", "Pd", "Pd", "Pd", "Pd", "Pd", "Si", "Si", "Si", "Si", "Si", "Pd", "Pd", "Pd", "Pd", "Pd", "Pd", "Pd", "Pd", "Pd", "Pd", "Si", "Si", "Si", "Si", "Si", "Pd", "Pd", "Pd", "Pd", "Pd", "Pd", "Pd", "Pd", "Pd", "Pd", "Si", "Si", "Si", "Si", "Si", "Pd", "Pd", "Pd", "Pd", "Pd", "Pd", "Pd", "Pd", "Pd", "Pd", "Si", "Si", "Si", "Si", "Si"], "cartesian_positions_angstrom": [[-16.738, 2.739, -15.378], [-6.51, 2.793, -15.364], [-9.956, 2.793, -15.357], [-2.952, 2.782, -15.376], [-13.536, 2.763, -15.297], [-4.716, 1.04, -14.233], [-8.246, 1.031, -14.168], [-11.758, 1.006, -14.115], [-15.152, 1.068, -13.836], [-1.158, 1.047, -14.02], [-16.722, 4.971, -13.765], [-4.744, 3.468, -13.767], [-11.723, 3.468, -13.789], [-1.246, 3.479, -13.777], [-8.201, 3.445, -13.666], [-13.536, 4.998, -13.609], [-2.989, 5.088, -13.647], [-9.96, 5.055, -13.619], [-6.478, 5.073, -13.598], [-15.137, 3.326, -13.283], [-10.05, 2.487, -12.371], [-2.974, 2.53, -12.377], [-6.432, 2.357, -12.349], [-13.166, 2.597, -12.039], [-17.075, 2.74, -11.95], [-10.947, 0.315, -11.735], [-2.03, 0.376, -11.728], [-4.841, 0.189, -11.62], [-8.003, 0.216, -11.578], [-13.467, 0.052, -11.44], [-16.451, 0.169, -11.423], [-10.738, 3.103, -9.864], [-2.192, 3.116, -9.865], [-15.146, 2.742, -9.839], [-6.482, 3.016, -9.767], [-13.058, 4.432, -9.673], [-17.158, 4.458, -9.641], [-4.379, 4.639, -9.617], [-8.566, 4.66, -9.612], [-2.145, 1.597, -7.65], [-10.811, 1.589, -7.648], [-6.474, 1.558, -7.568], [-15.108, 1.446, -7.553], [-12.924, 6.094, -7.537], [-0.038, 6.112, -7.521], [-4.302, 0.068, -7.489], [-8.647, 0.075, -7.478], [-10.797, 3.054, -5.399], [-12.957, 4.581, -5.399], [-6.478, 3.054, -5.399], [-8.638, 4.581, -5.399], [-2.16, 3.054, -5.399], [-4.319, 4.581, -5.399], [-15.116, 3.054, -5.399], [0.0, 4.581, -5.399], [-8.638, 0.0, -3.239], [-10.797, 1.527, -3.239], [-4.319, 0.0, -3.239], [-6.478, 1.527, -3.239], [0.0, 0.0, -3.239], [-2.16, 1.527, -3.239], [-12.957, 0.0, -3.239], [-15.116, 1.527, -3.239], [-6.478, 3.054, -1.08], [-8.638, 4.581, -1.08], [-2.16, 3.054, -1.08], [-4.319, 4.581, -1.08], [-15.116, 3.054, -1.08], [0.0, 4.581, -1.08], [-10.797, 3.054, -1.08], [-12.957, 4.581, -1.08], [-4.319, 0.0, 1.08], [-6.478, 1.527, 1.08], [0.0, 0.0, 1.08], [-2.16, 1.527, 1.08], [-12.957, 0.0, 1.08], [-15.116, 1.527, 1.08], [-8.638, 0.0, 1.08], [-10.797, 1.527, 1.08], [-2.16, 3.054, 3.239], [-4.319, 4.581, 3.239], [-15.116, 3.054, 3.239], [0.0, 4.581, 3.239], [-10.797, 3.054, 3.239], [-12.957, 4.581, 3.239], [-6.478, 3.054, 3.239], [-8.638, 4.581, 3.239], [0.0, 0.0, 5.399], [-2.16, 1.527, 5.399], [-12.957, 0.0, 5.399], [-15.116, 1.527, 5.399], [-8.638, 0.0, 5.399], [-10.797, 1.527, 5.399], [-4.319, 0.0, 5.399], [-6.478, 1.527, 5.399], [-4.333, 4.562, 7.537], [-17.277, 4.565, 7.542], [-8.642, 4.565, 7.54], [-12.972, 4.565, 7.54], [-2.166, 3.052, 7.554], [-6.492, 3.039, 7.574], [-10.808, 3.054, 7.557], [-15.124, 3.038, 7.577], [-4.355, 0.04, 9.622], [-17.266, 0.026, 9.642], [-8.637, 6.118, 9.652], [-12.99, 0.02, 9.646], [-2.169, 1.513, 9.724], [-10.811, 1.496, 9.718], [-6.499, 1.55, 9.796], [-15.13, 1.554, 9.804], [-4.362, 4.561, 11.755], [-12.963, 4.51, 11.757], [-8.68, 4.505, 11.772], [-17.281, 4.559, 11.791], [-2.185, 3.085, 11.844], [-10.827, 2.982, 11.897], [-6.516, 3.034, 12.02], [-15.122, 3.036, 12.031], [-4.253, 6.089, 13.855], [-0.132, 6.126, 13.872], [-8.683, 5.934, 13.943], [-12.928, 5.856, 13.981], [-2.211, 1.691, 14.142], [-10.829, 1.364, 14.098], [-6.494, 1.401, 14.258], [-15.119, 1.37, 14.254], [-0.698, 3.641, 15.013], [-14.243, 3.571, 15.009], [-7.456, 3.588, 14.982], [-3.814, 3.616, 15.038], [-10.911, 3.568, 15.115], [-16.088, 4.382, 16.335], [-10.877, 6.058, 16.342], [-14.375, 6.026, 16.394], [-7.382, 6.024, 16.398], [-5.671, 4.388, 16.39], [-9.131, 4.422, 16.533], [-3.977, 6.002, 16.549], [-0.504, 5.995, 16.552], [-2.246, 4.415, 16.648], [-12.622, 4.423, 16.603], [-16.101, 2.034, 16.64], [-5.67, 2.034, 16.679], [-2.239, 2.006, 16.832], [-9.117, 2.025, 16.859], [-12.632, 2.02, 16.922], [-7.354, 3.756, 18.135], [-14.442, 3.756, 18.127], [-0.432, 3.706, 18.169], [-10.849, 3.772, 18.153], [-4.043, 3.702, 18.181], [-14.401, 1.418, 18.466], [-0.507, 1.395, 18.508], [-3.977, 1.389, 18.519], [-7.369, 1.423, 18.472], [-10.862, 1.402, 18.457], [-16.062, 5.829, 18.87], [-2.249, 5.733, 18.877], [-5.704, 5.82, 18.861], [-9.112, 5.822, 18.796], [-12.634, 5.796, 18.788], [-16.06, 2.724, 20.18], [-2.248, 2.762, 20.158], [-5.712, 2.744, 20.194], [-9.118, 2.776, 20.13], [-12.621, 2.81, 20.122], [-14.361, 4.501, 20.46], [-0.508, 4.481, 20.485], [-3.986, 4.485, 20.499], [-7.397, 4.496, 20.481], [-10.86, 4.509, 20.462], [-14.307, 0.694, 20.83], [-0.548, 0.676, 20.864], [-3.972, 0.673, 20.882], [-7.415, 0.687, 20.851], [-10.886, 0.715, 20.778], [-16.062, 5.182, 22.372], [-2.243, 5.176, 22.462], [-5.719, 5.186, 22.47], [-9.163, 5.188, 22.317], [-12.58, 5.179, 22.322], [-16.051, 1.45, 22.418], [-2.243, 1.456, 22.457], [-5.72, 1.453, 22.472], [-9.161, 1.448, 22.395], [-12.586, 1.458, 22.397], [-14.326, 3.08, 22.442], [-0.508, 3.068, 22.46], [-3.981, 3.072, 22.469], [-7.456, 3.073, 22.482], [-10.855, 3.076, 22.44], [-14.312, 0.636, 23.948], [-0.489, 0.656, 24.009], [-3.963, 0.665, 24.022], [-7.501, 0.645, 24.022], [-10.858, 0.638, 23.958], [-14.316, 4.46, 24.403], [-0.464, 4.473, 24.408], [-3.984, 4.478, 24.425], [-7.463, 4.468, 24.432], [-10.871, 4.464, 24.423], [-16.019, 2.692, 24.745], [-2.226, 2.744, 24.745], [-5.725, 2.702, 24.748], [-9.202, 2.71, 24.805], [-12.582, 2.696, 24.678], [-15.987, 5.775, 26.008], [-2.219, 5.785, 26.041], [-5.722, 5.815, 26.042], [-9.254, 5.767, 26.064], [-12.587, 5.767, 25.92], [-14.225, 1.388, 26.338], [-0.409, 1.388, 26.344], [-3.973, 1.388, 26.346], [-7.496, 1.383, 26.351], [-11.016, 1.404, 26.367]]}, "structure_relaxed_in_r2scan": {"lattice_angstrom": [[0.0, 6.108, 0.0], [-17.276, 0.0, 0.0], [2.535, 0.932, 42.113]], "species": ["Pd", "Pd", "Pd", "Pd", "Pd", "Pd", "Pd", "Pd", "Pd", "Pd", "Pd", "Si", "Si", "Si", "Si", "Pd", "Pd", "Pd", "Pd", "Si", "Pd", "Pd", "Pd", "Pd", "Pd", "As", "As", "In", "In", "As", "In", "In", "In", "In", "In", "As", "As", "As", "As", "As", "As", "As", "As", "In", "In", "In", "In", "In", "As", "In", "As", "In", "As", "In", "As", "In", "As", "In", "As", "In", "As", "In", "As", "In", "As", "In", "As", "In", "As", "In", "As", "In", "As", "In", "As", "In", "As", "In", "As", "In", "As", "In", "As", "In", "As", "In", "As", "In", "As", "In", "As", "In", "As", "In", "As", "As", "As", "As", "As", "In", "In", "In", "In", "In", "In", "In", "In", "As", "As", "As", "As", "As", "As", "As", "As", "In", "In", "In", "In", "In", "In", "In", "In", "As", "As", "As", "As", "Pd", "Pd", "Pd", "Pd", "Pd", "Si", "Pd", "Pd", "Pd", "Si", "Si", "Pd", "Pd", "Si", "Si", "Pd", "Pd", "Pd", "Pd", "Pd", "Pd", "Pd", "Pd", "Pd", "Pd", "Si", "Si", "Si", "Si", "Si", "Pd", "Pd", "Pd", "Pd", "Pd", "Pd", "Pd", "Pd", "Pd", "Pd", "Si", "Si", "Si", "Si", "Si", "Pd", "Pd", "Pd", "Pd", "Pd", "Pd", "Pd", "Pd", "Pd", "Pd", "Si", "Si", "Si", "Si", "Si", "Pd", "Pd", "Pd", "Pd", "Pd", "Pd", "Pd", "Pd", "Pd", "Pd", "Si", "Si", "Si", "Si", "Si", "Pd", "Pd", "Pd", "Pd", "Pd", "Pd", "Pd", "Pd", "Pd", "Pd", "Si", "Si", "Si", "Si", "Si"], "cartesian_positions_angstrom": [[-16.765, 2.75, -15.376], [-6.508, 2.81, -15.376], [-10.001, 2.803, -15.372], [-2.994, 2.796, -15.399], [-13.533, 2.774, -15.31], [-4.734, 1.026, -14.278], [-8.257, 1.024, -14.249], [-11.778, 1.017, -14.115], [-15.166, 1.044, -13.883], [-1.233, 1.033, -14.115], [-16.796, 5.0, -13.75], [-4.783, 3.456, -13.784], [-11.723, 3.459, -13.778], [-1.288, 3.459, -13.801], [-8.21, 3.446, -13.728], [-13.508, 5.012, -13.59], [-3.022, 5.062, -13.661], [-9.962, 5.054, -13.634], [-6.494, 5.074, -13.613], [-15.147, 3.348, -13.446], [-9.993, 2.477, -12.384], [-3.023, 2.496, -12.371], [-6.472, 2.346, -12.366], [-13.245, 2.546, -12.105], [-17.015, 2.66, -12.094], [-10.963, 0.326, -11.737], [-1.995, 0.357, -11.745], [-4.841, 0.205, -11.64], [-8.03, 0.211, -11.611], [-13.427, 0.031, -11.368], [-16.451, 0.122, -11.389], [-10.695, 3.129, -9.901], [-2.173, 3.132, -9.904], [-15.171, 2.708, -9.882], [-6.466, 2.988, -9.794], [-13.06, 4.39, -9.627], [-17.139, 4.457, -9.561], [-4.375, 4.644, -9.624], [-8.526, 4.668, -9.586], [-2.148, 1.614, -7.647], [-10.813, 1.602, -7.652], [-6.462, 1.566, -7.54], [-15.099, 1.467, -7.541], [-12.924, 6.091, -7.541], [-0.032, 6.139, -7.501], [-4.299, 0.058, -7.509], [-8.637, 0.082, -7.488], [-10.797, 3.054, -5.399], [-12.957, 4.581, -5.399], [-6.478, 3.054, -5.399], [-8.638, 4.581, -5.399], [-2.16, 3.054, -5.399], [-4.319, 4.581, -5.399], [-15.116, 3.054, -5.399], [0.0, 4.581, -5.399], [-8.638, 0.0, -3.239], [-10.797, 1.527, -3.239], [-4.319, 0.0, -3.239], [-6.478, 1.527, -3.239], [0.0, 0.0, -3.239], [-2.16, 1.527, -3.239], [-12.957, 0.0, -3.239], [-15.116, 1.527, -3.239], [-6.478, 3.054, -1.08], [-8.638, 4.581, -1.08], [-2.16, 3.054, -1.08], [-4.319, 4.581, -1.08], [-15.116, 3.054, -1.08], [0.0, 4.581, -1.08], [-10.797, 3.054, -1.08], [-12.957, 4.581, -1.08], [-4.319, 0.0, 1.08], [-6.478, 1.527, 1.08], [0.0, 0.0, 1.08], [-2.16, 1.527, 1.08], [-12.957, 0.0, 1.08], [-15.116, 1.527, 1.08], [-8.638, 0.0, 1.08], [-10.797, 1.527, 1.08], [-2.16, 3.054, 3.239], [-4.319, 4.581, 3.239], [-15.116, 3.054, 3.239], [0.0, 4.581, 3.239], [-10.797, 3.054, 3.239], [-12.957, 4.581, 3.239], [-6.478, 3.054, 3.239], [-8.638, 4.581, 3.239], [0.0, 0.0, 5.399], [-2.16, 1.527, 5.399], [-12.957, 0.0, 5.399], [-15.116, 1.527, 5.399], [-8.638, 0.0, 5.399], [-10.797, 1.527, 5.399], [-4.319, 0.0, 5.399], [-6.478, 1.527, 5.399], [-4.339, 4.55, 7.519], [-17.273, 4.551, 7.518], [-8.642, 4.564, 7.531], [-12.973, 4.568, 7.535], [-2.168, 3.047, 7.55], [-6.494, 3.028, 7.581], [-10.808, 3.054, 7.562], [-15.119, 3.028, 7.584], [-4.378, 0.006, 9.625], [-17.244, 0.006, 9.626], [-8.648, 6.121, 9.648], [-12.984, 0.017, 9.656], [-2.174, 1.459, 9.659], [-10.815, 1.513, 9.715], [-6.506, 1.546, 9.789], [-15.122, 1.555, 9.799], [-4.356, 4.519, 11.735], [-12.965, 4.521, 11.753], [-8.686, 4.51, 11.738], [-17.292, 4.52, 11.731], [-2.185, 3.02, 11.783], [-10.829, 3.0, 11.913], [-6.531, 3.028, 12.044], [-15.116, 3.032, 12.066], [-4.232, 6.052, 13.855], [-0.168, 6.052, 13.852], [-8.695, 5.868, 13.976], [-12.938, 5.831, 14.022], [-2.205, 1.695, 14.089], [-10.827, 1.345, 14.052], [-6.477, 1.375, 14.257], [-15.184, 1.348, 14.261], [-0.669, 3.606, 15.073], [-14.34, 3.548, 15.049], [-7.388, 3.56, 15.042], [-3.826, 3.593, 15.073], [-10.882, 3.544, 15.128], [-16.107, 4.39, 16.472], [-10.875, 6.043, 16.333], [-14.353, 6.025, 16.383], [-7.382, 6.026, 16.389], [-5.649, 4.383, 16.49], [-9.125, 4.41, 16.563], [-3.967, 6.003, 16.54], [-0.525, 6.007, 16.529], [-2.248, 4.403, 16.674], [-12.614, 4.403, 16.598], [-16.101, 2.013, 16.741], [-5.657, 2.012, 16.758], [-2.248, 1.991, 16.854], [-9.123, 2.0, 16.887], [-12.613, 2.0, 16.914], [-7.384, 3.743, 18.159], [-14.381, 3.74, 18.147], [-0.473, 3.698, 18.216], [-10.854, 3.774, 18.172], [-4.015, 3.693, 18.227], [-14.38, 1.418, 18.491], [-0.51, 1.382, 18.539], [-3.975, 1.377, 18.556], [-7.374, 1.423, 18.511], [-10.862, 1.414, 18.483], [-16.044, 5.814, 18.817], [-2.248, 5.758, 18.881], [-5.714, 5.808, 18.838], [-9.112, 5.841, 18.769], [-12.626, 5.831, 18.762], [-16.052, 2.82, 20.23], [-2.245, 2.804, 20.231], [-5.718, 2.821, 20.249], [-9.121, 2.855, 20.194], [-12.612, 2.87, 20.172], [-14.361, 4.544, 20.471], [-0.524, 4.524, 20.516], [-3.972, 4.526, 20.523], [-7.392, 4.542, 20.503], [-10.859, 4.55, 20.472], [-14.325, 0.737, 20.828], [-0.508, 0.711, 20.873], [-3.993, 0.706, 20.897], [-7.414, 0.726, 20.862], [-10.871, 0.751, 20.792], [-16.045, 5.208, 22.366], [-2.234, 5.21, 22.439], [-5.725, 5.216, 22.478], [-9.166, 5.214, 22.29], [-12.585, 5.214, 22.258], [-16.034, 1.483, 22.445], [-2.238, 1.486, 22.461], [-5.723, 1.486, 22.495], [-9.166, 1.484, 22.418], [-12.59, 1.486, 22.392], [-14.306, 3.112, 22.474], [-0.498, 3.097, 22.492], [-3.978, 3.105, 22.493], [-7.456, 3.108, 22.514], [-10.875, 3.11, 22.468], [-14.296, 0.637, 23.952], [-0.481, 0.66, 23.994], [-3.963, 0.667, 24.009], [-7.498, 0.651, 24.019], [-10.878, 0.635, 23.948], [-14.274, 4.474, 24.439], [-0.488, 4.492, 24.431], [-3.972, 4.494, 24.456], [-7.452, 4.488, 24.464], [-10.911, 4.477, 24.446], [-16.01, 2.726, 24.734], [-2.226, 2.757, 24.729], [-5.72, 2.735, 24.745], [-9.213, 2.74, 24.772], [-12.58, 2.691, 24.708], [-15.984, 5.747, 26.01], [-2.214, 5.766, 26.038], [-5.723, 5.773, 26.039], [-9.255, 5.748, 26.065], [-12.584, 5.754, 25.988], [-14.237, 1.369, 26.324], [-0.426, 1.361, 26.312], [-3.966, 1.361, 26.328], [-7.5, 1.357, 26.343], [-10.986, 1.38, 26.352]]}}], "notes_on_the_results": {"notes": ["at electron barriers under 0.11 eV the Fermi level is inside r²SCAN's own conduction band, whose electrons may hold the barrier up", "the search could add or remove atoms at the chemical potentials given, as if from a reservoir, and the interface energy includes what that gained; had the two crystals been their only source, with pure elements left over, the same cells would give 1.27 J/m², or less if those elements reacted in turn"]}, "run_times": ["structure search with the learned potential PET-MAD, 5 runs (137 to 217 atoms): 587 to 1,346 s each on 16 vCPUs (AMD EPYC, Intel Xeon).", "r²SCAN relaxation in our DFT code, 3 runs (137 to 154 atoms): 206 to 278 s each on 16 vCPUs (Intel Xeon).", "r²SCAN single point in our DFT code (139 atoms): 550 s on 60 vCPUs (AMD EPYC).", "r²SCAN single point in our DFT code, 2 runs (137 to 154 atoms): 259 to 290 s each on 16 vCPUs (AMD EPYC, Intel Xeon).", "r²SCAN relaxation in our DFT code (217 atoms): 700 s on 60 vCPUs (AMD EPYC).", "r²SCAN single point in our DFT code (217 atoms): 573 s on 60 vCPUs (Intel Xeon)."]}